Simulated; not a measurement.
{"formula": "CaRhPd", "space_group": "Imma", "property": "optical response and colour of a metal", "method": {"name": "r²SCAN", "program": "dft", "known_error": "In our tests on 21 metals, its reflectance near 633 nm missed the measured one by 4 percentage points in the median, but by 19 to 28 in copper, TiN and AuAl₂, and in an earlier test by 38 in VN."}, "notes": ["The spectrum is that of independent particles, without local fields or spin–orbit coupling. The free electrons' damping isn't calculated, but taken as 0.1 eV. The transitions between bands are smeared by 0.1 eV, and their lifetimes, which would smooth peaks and dips, are left out.", "A reflectance is a flat surface's at normal incidence, and the colour is that of its mirror reflection in daylight. They and ε are means over polarisations. The film is free-standing and has that mean ε, and the sunlight is AM1.5G. The sphere is far smaller than the wavelength, and a value for a range is a mean over photon energy.", "These are the figures of the magnetic order that is given, and can change much with that order. The plasma energy and colour can be far off if the moments are false.", "The lowest plasmon is taken as the first energy at which ε₁ rises through zero with an ε₂ under 2, or under 5 if that zero is sharp. The strongest peak of energy loss can lie far higher. Over 8 eV ε₁ often grazes zero, so the plasmon can be many eV wide, and another zero could have counted. Its energy hasn't been tested against measurement."], "caution": "The crystal's structure or ground state is in some doubt; see the notes after the results.", "values": {"unscreened_plasma_energy_of_free_electrons_eV": 4.37, "least_unscreened_plasma_energy_over_polarisations_eV": 3.73, "polarisation_of_plasmon_and_onset": "along a", "lowest_plasmon_eV": 9.04, "interband_onset_eV": null, "reflectance_percent": {"450 nm": 58, "550 nm": 60, "633 nm": 67, "650 nm": 68}, "permittivity_at_633_nm": {"ε1": -11, "ε2": 17}, "interband_ε2": {"0.5 eV": 64, "0.75 eV": 49, "1 eV": 49, "1.25 eV": 40, "1.5 eV": 30, "2 eV": 16, "3 eV": 9.1, "5 eV": 5.1}, "plasmonic_quality_−ε1/ε2_at_633_nm": 0.62, "colour_CIELAB": {"L*": 83, "a*": 3, "b*": 4, "C*": 5}, "sunlight_absorbed_by_an_opaque_piece_percent": 34, "daylight_through_a_10_nm_film_percent": 28, "width_of_hyperbolic_range_eV": 0.0, "absorption_of_a_small_sphere_in_water_um2_per_um3": {"400 to 700 nm": 20, "700 to 1350 nm": 3.8}, "mean_interband_ε2_from_800_to_2500_nm": 45}, "structure": {"cell": {"a": 5.263, "b": 5.388, "c": 7.667}, "sites": [["Ca", "4e", 0, 0.25, 0.6218], ["Rh", "4c", 0.25, 0.25, 0.25], ["Pd", "4a", 0, 0, 0]], "relaxed_in": "r²SCAN", "starting_structure": "a calculated one from the Alexandria database"}, "ground_state": {"method": "r²SCAN", "program": "dft", "energy_above_hull_meV_per_atom": 20, "magnetic_order": "ferromagnetic", "kind_of_order_is_decided_in_this_method": false}, "notes_on_the_results": {"notes": ["The free electrons' plasma energy is 4.37 eV (5.3 along a, 3.7 along b and 4.0 along c). The plasmon is given for light polarised along a, where the crystal conducts best. With the transitions between bands, the lowest plasmon lies at 9.04 eV, where that polarisation's ε₁ rises through zero and ε₂, with the free electrons' part, is 1.1.", "For light polarised along a, the ε₂ of the transitions between bands is already over 1 at 0.3 eV, the lowest energy that is looked at, so no onset is given. A clear window, in which it stays under 1 just above the plasmon, is looked for only where the plasmon lies under 5 eV.", "At 633 nm, by axis, ε is −13 + 11i along a, −6.8 + 21i along b and −12 + 20i along c. Depending on the polarisation, it reflects 73% along a, 61% along b and 67% along c, a contrast of 12 points.", "The absorption of a small sphere of it in water has no strong, clear peak between 0.5 and 5 eV, but rises to 97 μm² per μm³ by 5 eV. The sphere's plasmon needs ε₁ near −3.5 and a small ε₂.", "From 0.77 eV to 0.93 eV, ε₁ is negative for one polarisation and positive for another. But to count as hyperbolic it has to be larger in size than ε₂ in both, and no such range is 0.05 eV wide. Within that stretch it comes nearest at 0.84 eV, where ε is −16 + 57i along a, −9.6 + 49i along b and 3.5 + 52i along c.", "The remaining notes are on the crystal's structure and ground state.", "The magnetic order is undecided, since the lowest states are too close to rank with confidence. DFT often gives a metal weak moments that the real one lacks, so this one's may not be real."]}, "run_times": {"this_property": ["r²SCAN single point with independent-particle optics (6 atoms, 10×10×10 k-mesh, 109 bands, k·p interpolation between the k-points, spin-polarised): 69 s on 16 vCPUs (Intel Xeon)."]}}